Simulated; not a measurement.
{"formula": "Y2RuPtAl4", "space_group": "Amm2", "property": "plasma frequency and Fermi velocity", "method": {"name": "r²SCAN", "program": "The DFT code and BoltzTraP2 26.3.1", "known_error": "In our tests on 28 metals, its plasma frequencies missed the measured ones by 13% in the median and were mostly too high, most of all in the magnets Fe and FeSn, at 1.7 and 2.6 times the measured."}, "notes": ["BoltzTraP2 interpolated the bands from 630 irreducible k-points. The sums over the Fermi surface are at 300 K, without spin–orbit coupling. The plasma frequency is Drude's, unscreened. All electrons are taken to have one mean free path λ, which isn't calculated. Correlations that make electrons heavier are left out."], "values": {"plasma_frequency_eV": 3.61, "rms_fermi_velocity_1e5_m_per_s": 4.2, "resistivity_times_mean_free_path_1e-16_ohm_m2": 17.1, "lowest_plasma_frequency_eV": 3.13, "highest_plasma_frequency_eV": 4.35, "resistivity_times_mean_free_path_along_best_axis_1e-16_ohm_m2": 12.2, "resistivity_times_mean_free_path_along_worst_axis_1e-16_ohm_m2": 23.2}, "structure": {"cell": {"a": 7.139, "b": 4.179, "c": 10.231}, "sites": [["Y", "2a", 0, 0, 0], ["Y", "2b", 0.5, 0, 0.1289], ["Ru", "2a", 0, 0, 0.2754], ["Pt", "2b", 0.5, 0, 0.8474], ["Al", "4c", 0.1926, 0, 0.7194], ["Al", "4c", 0.3041, 0, 0.407]], "relaxed_in": "r²SCAN", "starting_structure": "a calculated one from the Open Quantum Materials Database"}, "ground_state": {"method": "r²SCAN", "program": "dft", "energy_above_hull_meV_per_atom": 62, "magnetic_order": "none"}, "notes_on_the_results": {"notes": ["The plasma frequency is 4.35 eV along b, 3.22 along c and 3.13 along a, with a root mean square of 3.61. On their own k-mesh, these sums have 0.54 states per eV and atom at the Fermi level.", "The resistivity times λ is 12.2 × 10⁻¹⁶ Ω m² along b, 19.6 along c and 23.2 along a, with a harmonic mean of 17.1."]}, "run_times": {"this_property": ["r²SCAN single point with band energies (8 atoms, 288 k-points, bands at 102 k-points): 23 s on 4 vCPUs (AMD EPYC).", "r²SCAN single point with band energies, 4 runs (8 atoms, 288 k-points): from 10 s (bands at 320 k-points) to 15 s (bands at 630 k-points) on 16 vCPUs (AMD EPYC), summing to 51 s.", "BoltzTraP2, band interpolation and Boltzmann transport, 3 runs (8 atoms, 5 bands): from 3 s (102 irreducible k-points) to 5 s (630 irreducible k-points) on 4 vCPUs (Intel Xeon), summing to 12 s.", "Together these used 16 vCPU-minutes."]}}